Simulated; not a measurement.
{"step": "NH* + O* → OH* + N*", "face": "NiSi(111)", "about": "Part of a network of reactions for the thermal atomic layer deposition of NiSi on itself. The slab was cut from the crystal at rev-vdW-DF2's lattice (a = 5.156, b = 3.364, c = 5.600 Å), and is 8.2 Å thick, with its lowest 57% of atoms held and Ni and Si outermost. In rev-vdW-DF2 it had the lowest surface energy, by only 1 to 3%, of 39 endings of 9 low-index faces that aren't polar, each in its smallest cell, at chemical potentials midway between those of the film's equilibria with its two neighbouring solids. In rev-vdW-DF2's tests of this slab with Cl, CO and an adatom, a finer k-mesh than the energies' moved an energy of adsorption by up to 0.01 eV (0.8%), a wider cell (where the site was the same) by 0.009 eV (0.7%), and more held layers by 0.03 eV (2.3%), where the percentages are of those energies' mean size.", "method": "Plane-wave PAW DFT in our DFT code. rev-vdW-DF2 made the structures and vibrations, from starts that learned potentials proposed, and r²SCAN+rVV10, optB88-vdW and RPBE are single points on those structures. optB88-vdW is close kin to rev-vdW-DF2, so their agreement shows little, and RPBE has no dispersion, so it binds large fragments too weakly. A star marks what is adsorbed. Each fragment is alone in its cell on a clean face, where a film that grows is crowded and rough. Energies are electronic, with no zero-point energy unless they say so. The slab is Ni42Si48, with its lowest 51 atoms held, in a cell of 1.16 nm² by 22.5 Å, with a dipole correction. Its k-mesh is 2×2 shifted for structures and 3×3 shifted for energies, which are extrapolated from a Gaussian smearing of 0.2 eV. Each energy had a search for lower electronic states. rev-vdW-DF2's also tested for a magnet, and the other methods have spin only where it found one. Wavenumbers are with the slab held still, so by the reduced mass the stretch of a bond to one of its atoms is too low, by up to about half where that atom is much the lighter. Reactants and products are each at their lowest found, and apart, from runs that aren't among those timed here. Atoms count as bonded within 1.22 times the sum of their covalent radii plus 0.1 Å, and hollows of different stacking aren't told apart.", "search": "The learned potential PET-MAD began 18 scans and 40 guesses with the bonds half made, and refined the lowest, which it also tried at 24 other places. Another learned potential climbed from 32 copies of the lowest tops. DFT tried 3 of the lowest paths, and a lower one may exist. Moves between sites and conformers are taken to be faster than the step. One calculator jumped between all these structures, which is the likely cause of any warning on its trajectory's energy.", "known_errors": ["Against 15 barriers of small molecules on Ru, Rh, Ir and NiAl, derived from measurements (three are those of functionals that match molecular beams, one of them RPBE), the mean absolute error was 0.41 eV (46% of the mean size) in rev-vdW-DF2, 0.50 (55%) in r²SCAN+rVV10, 0.35 (39%) in optB88-vdW and 0.16 (18%) in RPBE. On average rev-vdW-DF2 put the 7 from the gas 0.56 eV (77%) too low, the 5 splittings on the surface 0.29 eV (31%) too low and the 3 recombinations 0.28 eV (22%) too high. In rev-vdW-DF2, 29 differences between them of over 0.2 eV (0.87 on average) were 58% off, and 86% had the right sign. So rev-vdW-DF2 missed our pass mark (0.2 eV and 25%, with differences under 50% off and 85% right in sign). RPBE met it. Trends between faces are barely tested. No measured case had a halogen, a precursor or a large ligand, or was on Mo or a silicide.", "A random 162 steps were searched again on PET-MAD alone, about three times as hard and from another seed. In rev-vdW-DF2 its top was over 0.1 eV lower (about 14% of a typical barrier) in 24, and that much higher in 11. Only 10 of the lower ones were converged saddles that lead to the products, and those were at most 0.5 eV lower.", "As a test of the program alone, VASP made r²SCAN+rVV10 single points on the same structures for 1099 steps of smaller fragments without spin. Its barriers differed from our DFT code's by a mean 0.004 eV (0.6% of their mean size), and by at most 0.03."], "outcome": "The top is a saddle that was converged on DFT's forces, with a negative curvature along its mode. DFT relaxations from its two sides gave the structures before and after it. Those could stop at 0.05 eV/Å, so either may be a shelf and no true minimum.", "top_above_the_reactants_eV": {"rev-vdW-DF2": 1.28, "r²SCAN+rVV10": 1.38, "optB88-vdW": 1.28, "RPBE": 1.18, "range": "0.20 eV, 16% of their mean size (0.10 eV without RPBE)"}, "reaction_energy_eV": {"rev-vdW-DF2": 0.67, "r²SCAN+rVV10": 0.74, "optB88-vdW": 0.68, "RPBE": 0.54, "range": "0.20 eV, 30% of their mean size (0.07 eV without RPBE)", "signs": "agree"}, "rates": {"about": "By transition-state theory, at kT/h over the highest in free energy of the top and the two sides, with no tunnelling, diffusion or count of equivalent paths. Where two fragments meet, a constant is per site, and is to be multiplied by both coverages. The adsorbate's atoms vibrate harmonically on a rigid slab, with imaginary modes and those under 50 cm⁻¹ raised to that, which understates the entropy of what is loosely bound.", "°C": [200, 300, 400], "forward": {"rev-vdW-DF2_zero_point_change_to_the_top_eV": -0.13, "rev-vdW-DF2_prefactor_over_the_top_at_300_°C_per_s": "1.0e+13", "log10_rate_constant_per_s": {"rev-vdW-DF2": [0.8, 3.0, 4.5], "r²SCAN+rVV10": [-0.3, 2.0, 3.7], "optB88-vdW": [0.7, 2.9, 4.4], "RPBE": [1.8, 3.8, 5.2], "range": [2.1, 1.8, 1.5], "range_without_RPBE": [1.1, 1.0, 0.8]}}, "backward": {"rev-vdW-DF2_zero_point_change_to_the_top_eV": -0.1, "rev-vdW-DF2_prefactor_over_the_top_at_300_°C_per_s": "1.7e+12", "log10_rate_constant_per_s": {"rev-vdW-DF2": [6.9, 7.8, 8.5], "r²SCAN+rVV10": [6.5, 7.5, 8.2], "optB88-vdW": [6.8, 7.8, 8.4], "RPBE": [6.5, 7.5, 8.2], "range": [0.4, 0.3, 0.3], "range_without_RPBE": [0.4, 0.3, 0.3]}}}, "in_rev-vdW-DF2": {"apart": {"NH*": "N to 2 Si", "O*": "O to 2 Si", "N*": "N to 3 Si", "OH*": "O to 1 Si"}, "along_the_path": {"before": {"eV_against_the_top_on_the_structures_mesh": -0.13, "parting_N1–H2_Å": 1.05, "forming_H2–O3_Å": 1.88, "bonded": "N to 2 Si; O to 1 Si"}, "top": {"eV_against_the_top_on_the_structures_mesh": 0.0, "parting_N1–H2_Å": 1.25, "forming_H2–O3_Å": 1.28, "bonded": "N to 2 Si; O to 1 Si"}, "after": {"eV_against_the_top_on_the_structures_mesh": -0.27, "parting_N1–H2_Å": 2.02, "forming_H2–O3_Å": 0.99, "bonded": "N to 2 Si; O to 1 Si"}}, "at_the_top": {"bonds_to_the_slab_Å": {"N1–Si(s)": [1.73, 1.75], "O3–Si(s)": [1.6]}, "own_bonds_Å": {"N1–H2": 1.25}, "bader_charge_e": -2.81, "bader_charges_e": {"N1": -1.96, "H2": 0.54, "O3": -1.39}, "work_function_eV": {"clean": 4.92, "with_it": 5.41}, "largest_move_of_a_slab_atom_Å": 0.17, "wavenumbers_cm-1": "1151i 136 226 495 622 673 788 1236 1309", "structure_Å": "N1 0.00 0.00 0.86; H2 0.88 0.72 1.38; O3 1.89 1.50 1.55; Si(s) -0.98 0.96 -0.18; Si(s) 0.86 -1.08 -0.21; Si(s) 2.36 1.84 0.05"}}, "run_times": ["a search for a fragment's poses with the learned potential PET-MAD (92 atoms): 113 s on 16 vCPUs (AMD EPYC).", "a search for a step's saddles with the learned potential PET-MAD (93 atoms): 2,027 s on 16 vCPUs (AMD EPYC).", "rev-vdW-DF2 search for a saddle and its ends in our DFT code, with the learned potential PET-MAD choosing the steps, 2 runs (93 atoms): 319 to 785 s each on 16 vCPUs (AMD EPYC).", "rev-vdW-DF2 relaxation of a slab in our DFT code (90 atoms): 40 s on 16 vCPUs (AMD EPYC).", "rev-vdW-DF2 single point on a slab in our DFT code, with a search for lower electronic states, 3 runs (90 to 93 atoms): 17 to 399 s each on 16 vCPUs (AMD EPYC).", "r²SCAN+rVV10 single point on a slab in our DFT code, with a search for lower electronic states, 2 runs (90 to 93 atoms): 106 to 169 s each on 16 vCPUs (AMD EPYC).", "optB88-vdW single point on a slab in our DFT code, with a search for lower electronic states, 2 runs (90 to 93 atoms): 37 to 71 s each on 16 vCPUs (AMD EPYC).", "RPBE single point on a slab in our DFT code, with a search for lower electronic states, 2 runs (90 to 93 atoms): 27 to 46 s each on 16 vCPUs (AMD EPYC).", "searches for saddles and their ends with a learned potential, and not DFT (93 atoms): 17 s on one shared H100.", "rev-vdW-DF2 force constants of an adsorbate by finite differences in our DFT code (93 atoms): 399 s on 16 vCPUs (AMD EPYC)."]}